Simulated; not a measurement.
{"formula": "Y2NiIr3", "space_group": "R-3m", "property": "Mössbauer parameters", "of": {"nucleus": "193Ir"}, "method": {"name": "r²SCAN", "program": "dft", "known_error": "These runs use's own PAW data, which differ from the ground state's."}, "notes": ["Spin–orbit coupling is left out, which can move the gradients at and beside Ir. In our tests it moved some heavy elements' by next to nothing, and Bi's in Bi₂Se₃ by over half."], "structure": {"cell": {"a": 5.362, "c": 12.364}, "sites": [["Y", "6c", 0, 0, 0.374], ["Ni", "3a", 0, 0, 0], ["Ir", "9d", 0.5, 0, 0.5]], "relaxed_in": "r²SCAN", "starting_structure": "a calculated one from the Alexandria database"}, "values": {"sites": {"Ir": {"isomer_shift_mm_per_s": 1.21, "quadrupole_splitting_mm_per_s": -3.84, "Vzz_1e21_V_per_m2": -23.6, "asymmetry": 0.59, "Vzz_axis": "at 44° to its shortest bond (to Ni)"}}}, "ground_state": {"method": "r²SCAN", "program": "dft", "energy_above_hull_meV_per_atom": 0, "magnetic_order": "none"}, "notes_on_the_results": {"notes": ["The parameters are for atoms at rest. Velocities are for the γ ray of 73 keV. The splitting has the sign of eQVzz, for the ground level's tabulated quadrupole moment Q of +751 mb (Stone, IAEA, INDC(NDS)-0833, 2021).", "By Löwdin's projections in the DFT code, Ir's d orbitals hold 8.04 electrons, and dxy + dx²−y² − (dxz + dyz)/2 − dz² is +0.23, with z along the axis of Vzz. These counts move charge from anions to cations, so they compare only between sites with like neighbours, and to about 0.03 electron. A positive imbalance makes Vzz more positive, but uneven p orbitals, which aren't counted, often outweigh it.", "The isomer shift is against Ir metal, from the density at the nucleus by a straight line that is fitted to the measured shifts of 7 sites. So few sites make the known error itself unsure, and five of them are complex ions, which we calculated in salts of our own choice."]}, "run_times": {"this_property": ["r²SCAN single point with electric field gradients (6 atoms, 16×16×16 k-mesh): 3.5 min on 4 vCPUs (Intel Xeon).", "r²SCAN single point with electric field gradients on a coarser k-mesh as a check (6 atoms, 13×13×13 k-mesh): 27 s on 4 vCPUs (Intel Xeon).", "r²SCAN single point (6 atoms, 1,024 k-points): 18 s on 4 vCPUs (AMD EPYC).", "Together these used 17 vCPU-minutes."]}}